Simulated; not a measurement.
{"material": "amorphous SiO₂/largely crystalline HfO₂ with an oxide layer of 75% Mg and 25% Ba", "family": "dipole layers between amorphous silica and largely crystalline hafnia", "design": {"dopant": "Mg", "codopant": "Ba", "share": 25}, "added_cations_1e14_per_cm2": {"Ba": 1.81, "Mg": 5.44}, "method": "Learned potentials made this structure. NEP89 quenched the two films, and PET-MAD relaxed them, and then, with every mass set to 25 u, melted the middle of the stack at 5000 K, held it at 3200 K for 4.5 ps, cooled it to 1400 K in 9 ps and then to 100 K, and relaxed it. r²SCAN at 500 eV (PAW, Γ point, dipole correction) then relaxed it for up to 12 steps, towards 0.12 eV/Å. Atoms tagged 0 stayed where the potentials put them, and those tagged 2 moved as one body. The undoped stacks' and crystalline oxides' values were calculated beforehand in the DFT code, with the same PAW files. A threshold shift is the vacuum step of a blank, which is the same stack with a layer of HfO₂, less this stack's.", "check_against_measurements": "This method missed its check: for six elements, differences between mean shifts were 0.32 V off, where 0.25 was allowed and predicting no change gives 0.44. That supports a large change's direction, and not its size. The other quantities are unchecked. No measured shift was compared for Ba.", "limits": "There is no silicon channel, gate metal or fixed charge, and the layer was put at the interface by hand. The potentials have no explicit long-range electrostatics. PET-MAD's energies favour large dipoles more than r²SCAN's do, so it probably exaggerates differences between layers. The slab's free faces can set its gap. The melt's height is fixed by an assumed volume for each oxide, which the added thickness mostly repeats.", "note": "This is one small glass. Its step scatters from glass to glass by 0.6 to 1.2 V, depending on the layer, so only the mean of many is a prediction. A state's shares are as the DFT code divides it among the atoms, and another division would give other shares.", "zero_of_the_shifts": "The blank only adds HfO₂ to HfO₂, which should shift nothing, yet its vacuum step lies 0.26 ± 0.05 V from that of the stack with no layer, for an unknown cause. So the zero of these shifts is unsure by about that much, and those from the blank were mostly more negative than the measured ones.", "threshold_shift_of_all_cells_V": {"mean": -0.705, "standard_error": 0.079, "cells": 128, "mean_from_the_stack_with_no_layer": -0.441}, "r2SCAN": {"vacuum_step_hafnia_less_silica_eV": 1.101, "slab_gap_eV": 2.56, "highest_filled_state_shares": {"O": 0.93, "Si": 0.0, "Hf": 0.03, "Mg": 0.01, "Ba": 0.02}, "lowest_empty_state_shares": {"O": 0.64, "Si": 0.17, "Hf": 0.0, "Mg": 0.19, "Ba": 0.0}, "threshold_shift_V": -3.487, "largest_force_left_eV_per_angstrom": 0.107, "dopants": {"Ba": {"effective_coordination_number": 4.18, "oxygen_bond_angstrom": 2.663, "share_of_its_oxygens_on_Si": 0.7, "share_of_its_oxygens_on_Hf": 0.5}, "Mg": {"effective_coordination_number": 4.19, "oxygen_bond_angstrom": 2.015, "share_of_its_oxygens_on_Si": 0.68, "share_of_its_oxygens_on_Hf": 0.5}}, "Si_O_Si_bridges": 37, "oxygens_on_one_Si": 22, "O_O_bonds": 0}, "structure_from_the_learned_potentials": {"cell_angstrom": [10.5, 10.5, 29.0], "elements": "O Si Si Si O O O Si O O O Si Si O Si O Si Si Si O Si O O Si O O O Si Si O O O O O Si O O Si O O Si O O O O Si O O Si O O O O Si O Si O O O Si Si O O Si O O O O O O O O Hf O O Hf O O O O Hf O O Hf Hf O Hf O O O Hf O Hf O O O O O Hf O Hf O O O Hf O O Hf O O Hf Hf O O Hf O O O O Hf Hf O O O O Hf O Hf O O Hf O O O Hf O O O Hf O Hf O O Hf Mg Mg O Mg O Mg O Ba Ba O O Mg O O O Mg", "tags": "1110001111100100011011100101100111000101100000110010101100000111001000012121221112122112221111122121211122121111212222112211112222121122222211211111111111111111", "positions_angstrom": [[4.4, 6.188, 11.893], [4.14, 4.545, 11.676], [6.516, 7.277, 9.468], [1.159, 3.825, 6.218], [6.919, 7.622, 6.234], [6.469, 1.469, 6.455], [10.185, 4.378, 10.238], [8.244, 0.094, 12.878], [8.184, 9.123, 13.421], [7.726, 0.088, 11.272], [5.558, 8.389, 10.163], [8.874, 3.632, 6.544], [10.361, 4.846, 8.719], [4.373, 1.74, 13.421], [3.841, 4.795, 6.022], [1.033, 4.197, 7.805], [7.846, 0.888, 7.133], [8.192, 1.196, 10.181], [4.422, 9.557, 10.342], [4.77, 3.497, 5.623], [9.424, 5.183, 13.912], [9.787, 1.191, 9.992], [4.52, 0.214, 17.656], [8.081, 8.376, 7.118], [1.217, 0.791, 8.455], [2.483, 7.247, 13.391], [1.856, 8.238, 7.636], [3.483, 10.006, 16.567], [0.399, 0.074, 9.661], [8.982, 2.022, 6.837], [10.392, 9.069, 9.087], [2.736, 4.046, 12.155], [1.282, 7.862, 15.932], [3.174, 0.306, 15.237], [2.26, 1.358, 7.352], [3.602, 4.779, 7.621], [3.718, 9.927, 8.845], [0.722, 0.242, 12.665], [2.317, 4.683, 5.43], [7.188, 1.179, 13.491], [3.046, 1.608, 14.267], [7.567, 8.204, 8.677], [1.594, 2.268, 6.203], [10.159, 4.002, 5.592], [4.715, 6.122, 5.7], [6.066, 3.047, 6.506], [7.492, 2.557, 10.686], [4.948, 0.445, 10.924], [0.318, 7.854, 8.111], [0.245, 6.421, 8.885], [1.161, 10.47, 11.087], [8.157, 9.908, 6.576], [1.705, 1.329, 13.384], [4.162, 3.597, 8.563], [9.716, 0.84, 12.833], [3.072, 7.228, 11.916], [7.372, 3.883, 5.982], [3.384, 2.216, 8.164], [7.768, 0.681, 8.718], [3.17, 9.232, 7.469], [5.41, 7.195, 6.71], [3.98, 4.406, 9.934], [2.141, 6.53, 10.76], [3.329, 3.836, 16.52], [5.585, 6.609, 8.225], [2.811, 0.039, 6.576], [3.452, 8.734, 11.38], [9.612, 7.793, 6.99], [8.996, 4.578, 7.866], [4.389, 8.449, 6.778], [5.712, 3.369, 8.078], [2.177, 10.016, 17.56], [4.236, 10.45, 23.142], [10.05, 6.788, 17.858], [5.709, 10.451, 21.757], [5.922, 1.706, 18.368], [2.944, 8.707, 23.514], [8.229, 6.949, 21.562], [7.027, 10.494, 17.933], [2.798, 2.842, 15.319], [5.873, 1.769, 12.152], [8.232, 3.45, 21.564], [9.74, 4.014, 17.78], [4.237, 3.45, 23.144], [6.821, 5.203, 22.048], [7.082, 1.689, 19.956], [0.598, 7.559, 14.177], [5.704, 6.951, 21.755], [0.138, 1.7, 23.565], [0.137, 8.701, 23.567], [5.986, 5.087, 18.185], [4.304, 8.872, 19.594], [8.656, 3.464, 19.407], [9.547, 1.685, 19.246], [7.044, 5.202, 19.885], [2.983, 10.451, 21.556], [5.384, 8.699, 23.57], [9.882, 10.058, 17.619], [9.489, 3.45, 23.145], [9.522, 4.118, 15.09], [1.57, 5.205, 22.043], [4.43, 4.952, 19.538], [4.552, 3.216, 17.479], [9.629, 8.585, 19.632], [1.574, 1.702, 22.041], [0.453, 6.953, 21.752], [7.522, 6.265, 17.587], [6.824, 1.7, 22.05], [9.63, 5.216, 19.972], [1.861, 1.706, 19.859], [8.669, 10.394, 19.256], [5.705, 8.82, 18.239], [5.709, 3.451, 21.758], [5.031, 6.918, 18.146], [1.573, 8.703, 22.04], [0.458, 10.452, 21.751], [0.135, 5.202, 23.567], [5.382, 5.202, 23.57], [7.089, 3.335, 17.938], [3.094, 3.381, 19.474], [9.486, 6.951, 23.144], [8.235, 10.444, 21.564], [1.974, 5.144, 19.985], [2.111, 3.82, 17.643], [4.384, 1.733, 19.676], [3.005, 0.041, 19.477], [2.981, 3.453, 21.56], [9.491, 10.448, 23.144], [8.195, 5.203, 23.518], [8.198, 1.703, 23.519], [0.602, 8.519, 18.086], [2.941, 5.206, 23.514], [0.327, 5.65, 13.18], [2.208, 6.935, 18.088], [6.822, 8.701, 22.048], [2.977, 6.96, 21.558], [0.456, 3.453, 21.752], [2.945, 1.703, 23.513], [4.234, 6.952, 23.143], [5.385, 1.7, 23.57], [8.579, 6.814, 19.405], [1.736, 8.9, 19.873], [8.195, 8.7, 23.52], [3.453, 6.789, 19.544], [3.077, 6.074, 9.161], [8.03, 4.472, 10.965], [8.282, 4.997, 12.798], [3.097, 7.025, 16.313], [5.502, 3.768, 11.973], [9.107, 5.508, 16.567], [4.278, 8.625, 16.347], [10.487, 2.017, 16.528], [6.828, 7.128, 13.168], [0.691, 9.334, 13.402], [9.217, 6.634, 14.755], [0.653, 5.237, 18.541], [7.052, 8.518, 19.704], [7.115, 6.178, 10.423], [3.848, 5.264, 16.054], [1.107, 4.913, 11.604]]}, "structure_after_r2SCAN": {"cell_angstrom": [10.5, 10.5, 29.0], "elements": "O Si Si Si O O O Si O O O Si Si O Si O Si Si Si O Si O O Si O O O Si Si O O O O O Si O O Si O O Si O O O O Si O O Si O O O O Si O Si O O O Si Si O O Si O O O O O O O O Hf O O Hf O O O O Hf O O Hf Hf O Hf O O O Hf O Hf O O O O O Hf O Hf O O O Hf O O Hf O O Hf Hf O O Hf O O O O Hf Hf O O O O Hf O Hf O O Hf O O O Hf O O O Hf O Hf O O Hf Mg Mg O Mg O Mg O Ba Ba O O Mg O O O Mg", "tags": "1110001111100100011011100101100111000101100000110010101100000111001000012121221112122112221111122121211122121111212222112211112222121122222211211111111111111111", "positions_angstrom": [[4.458, 6.117, 11.851], [4.165, 4.461, 11.705], [6.57, 7.25, 9.48], [1.159, 3.825, 6.218], [6.919, 7.622, 6.234], [6.469, 1.469, 6.455], [10.17, 4.343, 10.219], [8.206, -0.125, 12.839], [8.052, 8.911, 13.385], [7.775, -0.074, 11.214], [5.446, 8.248, 10.088], [8.874, 3.632, 6.544], [10.361, 4.846, 8.719], [4.352, 1.398, 13.329], [3.841, 4.795, 6.022], [1.033, 4.197, 7.805], [7.846, 0.888, 7.133], [8.206, 1.112, 10.2], [4.414, 9.514, 10.333], [4.77, 3.497, 5.623], [9.418, 4.913, 13.827], [9.8, 1.168, 10.013], [4.723, -0.432, 17.461], [8.081, 8.376, 7.118], [1.217, 0.791, 8.455], [2.452, 7.011, 13.276], [1.856, 8.238, 7.636], [3.662, 9.37, 16.409], [0.405, 0.054, 9.652], [8.982, 2.022, 6.837], [10.392, 9.069, 9.087], [2.726, 3.976, 12.063], [1.356, 7.403, 15.848], [3.399, -0.365, 15.027], [2.26, 1.358, 7.352], [3.602, 4.779, 7.621], [3.718, 9.927, 8.845], [0.685, -0.068, 12.636], [2.317, 4.683, 5.43], [7.175, 0.987, 13.446], [3.118, 1.034, 14.248], [7.567, 8.204, 8.677], [1.594, 2.268, 6.203], [10.159, 4.002, 5.592], [4.715, 6.122, 5.7], [6.066, 3.047, 6.506], [7.503, 2.459, 10.735], [5.042, 0.378, 10.843], [0.318, 7.854, 8.111], [0.245, 6.421, 8.885], [1.17, 10.358, 11.058], [8.157, 9.908, 6.576], [1.713, 0.872, 13.455], [4.162, 3.597, 8.563], [9.703, 0.567, 12.844], [3.114, 7.169, 11.855], [7.372, 3.883, 5.982], [3.384, 2.216, 8.164], [7.768, 0.681, 8.718], [3.17, 9.232, 7.469], [5.41, 7.195, 6.71], [4.145, 4.35, 9.959], [2.321, 6.52, 10.58], [3.43, 3.27, 16.442], [5.585, 6.609, 8.225], [2.811, 0.039, 6.576], [3.493, 8.724, 11.443], [9.612, 7.793, 6.99], [8.996, 4.578, 7.866], [4.389, 8.449, 6.778], [5.712, 3.369, 8.078], [2.364, 9.417, 17.417], [4.399, 9.806, 23.028], [10.18, 6.194, 17.758], [5.872, 9.807, 21.644], [6.1, 1.068, 18.216], [3.107, 8.063, 23.401], [8.392, 6.305, 21.449], [7.199, 9.838, 17.823], [2.859, 2.14, 15.4], [5.882, 1.669, 12.154], [8.395, 2.806, 21.45], [9.869, 3.417, 17.653], [4.399, 2.806, 23.031], [6.984, 4.559, 21.935], [7.234, 1.025, 19.822], [0.578, 7.239, 14.124], [5.867, 6.307, 21.641], [0.3, 1.056, 23.452], [0.3, 8.057, 23.454], [6.135, 4.461, 18.128], [4.476, 8.25, 19.443], [8.807, 2.855, 19.302], [9.699, 1.076, 19.124], [7.223, 4.566, 19.782], [3.146, 9.807, 21.443], [5.547, 8.055, 23.456], [10.036, 9.457, 17.522], [9.651, 2.806, 23.032], [9.591, 3.779, 14.919], [1.733, 4.561, 21.929], [4.586, 4.343, 19.47], [4.725, 2.726, 17.336], [9.785, 7.98, 19.548], [1.737, 1.058, 21.928], [0.615, 6.309, 21.638], [7.62, 5.704, 17.491], [6.987, 1.056, 21.936], [9.796, 4.595, 19.856], [2.033, 1.07, 19.732], [8.808, 9.782, 19.165], [5.885, 8.143, 18.118], [5.871, 2.807, 21.644], [5.124, 6.263, 18.0], [1.736, 8.059, 21.927], [0.62, 9.808, 21.638], [0.298, 4.558, 23.454], [5.545, 4.558, 23.457], [7.243, 2.714, 17.835], [3.253, 2.767, 19.388], [9.649, 6.307, 23.031], [8.397, 9.8, 21.451], [2.125, 4.526, 19.876], [2.25, 3.241, 17.595], [4.545, 1.106, 19.484], [3.181, -0.584, 19.356], [3.144, 2.809, 21.447], [9.654, 9.804, 23.03], [8.358, 4.559, 23.405], [8.36, 1.059, 23.406], [0.741, 7.922, 17.994], [3.104, 4.562, 23.4], [0.281, 5.431, 13.051], [2.31, 6.297, 17.959], [6.985, 8.057, 21.934], [3.14, 6.316, 21.445], [0.619, 2.809, 21.639], [3.108, 1.059, 23.4], [4.396, 6.308, 23.029], [5.548, 1.056, 23.457], [8.74, 6.208, 19.322], [1.921, 8.256, 19.742], [8.358, 8.056, 23.407], [3.568, 6.173, 19.419], [3.756, 6.208, 9.299], [8.085, 4.394, 10.929], [8.207, 4.822, 12.778], [3.127, 6.427, 16.182], [5.477, 3.66, 12.108], [9.214, 4.943, 16.507], [4.4, 7.959, 16.159], [10.69, 1.38, 16.557], [6.778, 6.863, 13.534], [0.578, 8.964, 13.232], [9.225, 6.332, 14.724], [0.804, 4.632, 18.43], [7.197, 7.866, 19.602], [7.143, 6.095, 10.361], [3.778, 4.665, 15.781], [1.17, 4.904, 11.464]]}, "run_times": ["melt and quench of 2 cells with the learned potential PET-MAD, 64 runs (160 atoms): 1,922 to 4,741 s each on 4 vCPUs (AMD EPYC, Intel Xeon).", "r²SCAN relaxation, 128 runs (160 atoms): 96 to 1,049 s each on 16 vCPUs (AMD EPYC, Intel Xeon).", "HSE06 single point, 4 runs (160 atoms): 416 to 700 s each on 16 vCPUs (AMD EPYC, Intel Xeon)."]}